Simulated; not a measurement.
{"formula": "CaIr(BO3)2", "space_group": "R-3", "property": "altermagnetism and spin splitting", "method": {"name": "r²SCAN", "program": "dft", "known_error": "Its classing of a given order agreed with a second analysis for all 137 antiferromagnets in our tests, so it is as sure as the calculated order and structure."}, "notes": ["The values leave out spin–orbit coupling.", "The remaining notes are on the crystal's structure and ground state.", "With spin–orbit coupling a gap in r²SCAN is usually too narrow, so it needn't be nearer the real one than the gap without.", "The magnetic orders were compared without spin–orbit coupling, which is strong on Ir, and can change which is lowest.", "r²SCAN can choose the wrong magnetic order, or give one to a crystal that really has none."], "caution": "The crystal's structure or ground state is in some doubt; see the notes after the results.", "values": {"is_altermagnet": false, "largest_spin_moment_within_a_sphere_μB": 0.48}, "structure": {"cell": {"a": 4.81, "c": 15.864}, "sites": [["Ca", "3a", 0, 0, 0], ["Ir", "3b", 0, 0, 0.5], ["B", "6c", 0, 0, 0.2363], ["O", "18f", 0.0273, 0.2987, 0.2397]], "relaxed_in": "r²SCAN", "starting_structure": "a calculated one from the Open Quantum Materials Database"}, "ground_state": {"method": "r²SCAN", "program": "dft", "energy_above_hull_meV_per_atom": 91, "magnetic_order": "antiferromagnetic"}, "notes_on_the_results": {"notes": ["In the calculated order, spins are opposed in 2/3 of the Ir–Ir pairs at 4.81 Å and in 1/3 at 5.97 Å. The real crystal's pattern can be another.", "It isn't an altermagnet, since a translation takes one spin's atoms to the other's, which makes the two spins' bands the same at every k-point. None of the orders that were searched is one.", "The remaining notes are on the crystal's structure and ground state.", "Without a U, the gap in r²SCAN of a compound with moments on an open d shell can be several times too narrow.", "Spin–orbit coupling takes the ground state's largest spin moment from 0.48 to 0.29 μB."]}}